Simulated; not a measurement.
{"formula": "La3CoZn", "space_group": "C2/m", "property": "Bader charges", "method": {"name": "r²SCAN, with Bader's analysis of the density", "program": "our DFT code", "known_error": "In our tests on over 100 crystals, our DFT code's and VASP's mean charges of an element differed by 0.01 e in the median, and by about 0.3 e at most, in perchlorates, where our DFT code's match a calculation with all the electrons."}, "notes": ["Sites are numbered by element in the order of the structure's list, and are given only where an element's atoms differ by 0.05 e or more.", "A Bader charge is not an oxidation state: in a salt it's usually smaller, and in an alloy it also counts how the atoms share the space.", "Our own script averages the atoms' charges, and gives any maximum of the density on a bond between two like atoms of a non-metal or metalloid to those atoms.", "Electrons between the atoms, as in an electride, count as an atom's unless the density has a maximum there.", "The remaining notes are on the crystal's structure and ground state.", "r²SCAN puts the magnetic metals Cr, Fe and Co too low in energy beside many of their compounds, so one that has been made can seem unstable, most of all where that element is among its competing phases."], "values": {"mean_charges_e": {"La": 0.84, "Co": -1.32, "Zn": -1.19}, "charges_of_unlike_sites_e": {"La1": 0.77, "La2": 0.81, "La3": 0.94}, "mean_basin_volumes_Å3": {"La": 27.6, "Co": 22.3, "Zn": 28.4}}, "structure": {"cell": {"a": 11.533, "b": 5.323, "c": 9.43, "beta": 112.7}, "sites": [["La", "4i", 0.115, 0, 0.2665], ["La", "4i", 0.1563, 0, 0.649], ["La", "4i", 0.3749, 0, 0.0765], ["Co", "4i", 0.0921, 0, 0.9397], ["Zn", "4i", 0.4161, 0, 0.5532]], "relaxed_in": "r²SCAN", "starting_structure": "a calculated one from the Alexandria database"}, "ground_state": {"method": "r²SCAN", "program": "our DFT code", "energy_above_hull_meV_per_atom": 57, "magnetic_order": "none"}, "run_times": {"this_property": ["Our DFT code, r²SCAN single point with Bader charges (10 atoms, 405 k-points): 28 s on 16 vCPUs (AMD EPYC)."]}}